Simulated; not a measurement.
{"formula": "BaMgCuGe2", "space_group": "I-4m2", "property": "relaxed structure and formation energy", "method": {"name": "r²SCAN", "program": "dft", "known_error": "On alloys and other crystals with few anions or none in our tests, it missed measured formation enthalpies by 0.05 eV per atom and volumes by 1.5% on average. Its competing phases and elements may have used any of our builds. Put on one zero, their energies agreed within 0.13 meV per atom in nine of ten, but about one magnetic run in fifty ended in another state."}, "notes": ["A learned potential took the relaxation's first steps, and DFT finished it. No distortion of lower symmetry was looked for, except any that an order of spins or orbitals brings, so the crystal may be unstable against one.", "The hull is built from a list of measured and predicted phases of these elements, in the same method. Most of those were relaxed by a learned potential and then loosely by DFT, which in a few left the potential's cell as it was.", "In our tests the cohesive energies of 22 transition metals missed by 0.4 eV per atom on average, and a compound carries its elements' errors in proportion.", "The states at the Fermi level are averaged over about 0.1 eV.", "The formation energy is relative to bcc Ba, hcp Mg, fcc Cu and diamond Ge.", "Our list of phases has no other structure of this formula, so none was compared."], "values": {"formation_energy_eV_per_atom": -0.422, "energy_above_hull_meV_per_atom": 55, "cohesive_energy_eV_per_atom": 3.5, "band_gap_eV": 0.0, "states_at_fermi_level_per_eV_per_atom": 0.28, "unenhanced_sommerfeld_coefficient_mJ_per_K2_per_mol_of_atoms": 0.66, "density_g_per_cm3": 5.55, "volume_Å3_per_atom": 22.16, "magnetic_order": "none", "dimensions_of_bonding": 3, "is_polar": false, "nearest_neighbours_Å": {"Ge–Ge": 2.6, "Cu–Ge": 2.67, "Mg–Ge": 2.67, "Ba–Ge": 3.43}, "neighbours": {"Ba": "8 Ge at 3.43 Å, 4 Mg at 3.55 Å and 4 Cu at 3.55 Å", "Mg": "4 Ge at 2.67 Å, 4 Cu at 3.18 Å and 4 Ba at 3.55 Å", "Cu": "4 Ge at 2.67 Å, 4 Mg at 3.18 Å and 4 Ba at 3.55 Å", "Ge": "1 Ge at 2.60 Å, 2 Mg at 2.67 Å, 2 Cu at 2.67 Å and 4 Ba at 3.43 Å"}, "lowest_mixture_of_other_formulas": [{"formula": "Ba2CuGe3", "space_group": "Fmmm", "share_of_atoms": 0.3, "formation_energy_eV_per_atom": -0.602, "structure_is_from": "OQMD"}, {"formula": "Mg2Cu3Ge", "space_group": "P6_3/mmc", "share_of_atoms": 0.3, "formation_energy_eV_per_atom": -0.211, "structure_is_from": "the Materials Project"}, {"formula": "BaMg2Ge2", "space_group": "I4/mmm", "share_of_atoms": 0.25, "formation_energy_eV_per_atom": -0.556, "structure_is_from": "the Materials Project"}, {"formula": "BaGe2", "space_group": "Pnma", "share_of_atoms": 0.15, "formation_energy_eV_per_atom": -0.631, "structure_is_from": "the Materials Project"}], "energy_above_that_mixture_meV_per_atom": 55}, "structure": {"cell": {"a": 4.493, "c": 10.978}, "sites": [["Ba", "2a", 0, 0, 0], ["Mg", "2c", 0, 0.5, 0.25], ["Cu", "2d", 0, 0.5, 0.75], ["Ge", "4e", 0, 0, 0.3816]], "relaxed_in": "r²SCAN", "before_relaxation": {"source": "a calculated one from the Alexandria database", "space_group": "I-4m2", "cell": {"a": 4.522, "c": 11.113}, "sites": [["Ba", "2a", 0, 0, 0], ["Mg", "2c", 0, 0.5, 0.25], ["Cu", "2d", 0, 0.5, 0.75], ["Ge", "4e", 0, 0, 0.3806]]}}, "notes_on_the_results": {"notes": ["No moments survive from a start with parallel spins."]}, "run_times": {"relaxation_and_ground_state": ["The learned potential PET-MAD, first guess at the structure, which DFT may not use (5 atoms): 13 s on 4 vCPUs (AMD EPYC).", "r²SCAN single point, 4 runs (5 atoms): from 6 s (288 k-points, light settings) to 12 s (864 k-points) on 4 vCPUs (AMD EPYC), summing to 38 s.", "r²SCAN relaxation (5 atoms, 400 k-points, 5 steps): 17 s on 4 vCPUs (AMD EPYC).", "r²SCAN relaxation (5 atoms, 864 k-points, 3 steps): 8 s on 16 vCPUs (AMD EPYC).", "r²SCAN single point with band energies (5 atoms, 400 k-points, bands at 184 k-points): 26 s on 4 vCPUs (AMD EPYC).", "Together these used 8.4 vCPU-minutes."]}}